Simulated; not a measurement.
{"material": "amorphous In₀.₇Ti₀.₃O₁N₀.₄₃ on 4H-SiC", "family": "amorphous insulators on GaN and silicon carbide", "design": {"channel": "4H-SiC", "host": "In", "guest": "Ti", "share": 0.3, "nitrogen": 0.3}, "what": "one periodic stack of amorphous In₀.₇Ti₀.₃O₁N₀.₄₃ and 4H-SiC(0001), with two interfaces", "formula": "In33Ti14C120H24N23O55Si120", "method": "Quenched from the melt with the learned potential PET-MAD, and partly relaxed in r²SCAN with the channel's inner planes held. The barriers use this stack's line-up, HSE06 edges for the channel, and dielectric-dependent PBE0 edges for the vibrating glass. The channel is two mirrored halves, whose backs are capped with hydrogen and face each other across a gap.", "check_against_measurements": {"summary": "Barriers for holes were compared with 18 photoemission values from three groups, mostly of simple oxides on GaN. A change of insulator within one group's values was 0.63 eV off, against 1.03 eV for predicting no change, but among the metal oxides alone it was hardly better than predicting no change. Barriers for electrons failed the same check (1.6 eV off, no better than no change), and oxynitrides, the interface's own dipole and the other properties are unchecked.", "properties": {"barrier for holes": {"bar": "missed, with an error in a change of 0.63 eV, where 0.5 was allowed and predicting no change gives 1.03", "least_change_taken_as_resolved": "0.65 eV"}}, "failed": {"barrier for electrons": "an error in a change of 1.63 eV, against a bar of 0.50 and 1.60 for predicting no change"}}, "caveats": ["By our own rule, a cell is partly crystallised if its cations' strongest Bragg peak is over half a perfect crystal's. Glassy ones have 0.15 to 0.4 of it, and some lie between.", "The hybrid's gaps of these glasses can miss those of real films by about 2 eV either way. Silica's is 9.9 eV against a measured 8.9 (Afanas'ev and Stesmans, 2000), and MgO's barriers on GaN are 2.3 eV for holes and 0.1 for electrons, against a measured 1.2 and 2.8 (Supardan and colleagues, 2019)."], "caution": "Some of these results are doubtful; see the notes after them.", "quench_ps": 13.8, "partly_crystallised": false, "strongest_bragg_peak_of_the_cations": 0.235, "barriers_ev": {"electrons": -1.223, "holes": 0.531}, "r2scan_gap_at_one_k_point_ev": 0.091, "largest_force_left_ev_angstrom": 0.549, "structure_from_learned_potential": {"lattice_angstrom": [[9.228, 5.328, 0.0], [-9.228, 5.328, 0.0], [0.0, 0.0, 46.599]], "sites_fractional": [["Si", 0.9968, 0.5014, 0.5891], ["Si", 0.1662, 0.8388, 0.5905], ["Si", 0.0019, 0.0062, 0.5877], ["Si", 0.1676, 0.342, 0.5889], ["Si", 0.3339, 0.6735, 0.5891], ["Si", 0.333, 0.1755, 0.589], ["Si", 0.5057, 0.5073, 0.5879], ["Si", 0.6686, 0.8385, 0.5891], ["Si", 0.5031, 0.0078, 0.5907], ["Si", 0.6671, 0.3399, 0.5887], ["Si", 0.837, 0.6754, 0.5874], ["Si", 0.8304, 0.1715, 0.589], ["C", 0.166, 0.6708, 0.5757], ["C", 0.3343, 0.0047, 0.5762], ["C", 0.167, 0.1736, 0.5743], ["C", 0.3369, 0.5077, 0.5752], ["C", 0.5006, 0.8395, 0.5756], ["C", 0.5014, 0.339, 0.5744], ["C", 0.6698, 0.6731, 0.5741], ["C", 0.8335, 0.0059, 0.5748], ["C", 0.6661, 0.1719, 0.575], ["C", 0.833, 0.5054, 0.5745], ["C", 0.0032, 0.8395, 0.5743], ["C", 0.9975, 0.336, 0.5746], ["Si", 0.1666, 0.6675, 0.5349], ["Si", 0.3334, 0.0004, 0.5353], ["Si", 0.1667, 0.1679, 0.5344], ["Si", 0.3339, 0.5013, 0.5346], ["Si", 0.4998, 0.8346, 0.5349], ["Si", 0.5002, 0.3341, 0.5343], ["Si", 0.6671, 0.6678, 0.5341], ["Si", 0.8333, 0.0012, 0.5345], ["Si", 0.6663, 0.1673, 0.5346], ["Si", 0.8331, 0.5007, 0.5344], ["Si", 0.001, 0.8344, 0.5342], ["Si", 0.9992, 0.3333, 0.5345], ["C", 0.1667, 0.5, 0.5207], ["C", 0.3333, 0.8333, 0.5207], ["C", 0.1667, 1.0, 0.5207], ["C", 0.3333, 0.3333, 0.5207], ["C", 0.5, 0.6667, 0.5207], ["C", 0.5, 0.1667, 0.5207], ["C", 0.6667, 0.5, 0.5207], ["C", 0.8333, 0.8333, 0.5207], ["C", 0.6667, 1.0, 0.5207], ["C", 0.8333, 0.3333, 0.5207], ["C", 0.0, 0.6667, 0.5207], ["C", 0.0, 0.1667, 0.5207], ["Si", 0.1667, 0.5, 0.48], ["Si", 0.3333, 0.8333, 0.48], ["Si", 0.1667, 1.0, 0.48], ["Si", 0.3333, 0.3333, 0.48], ["Si", 0.5, 0.6667, 0.48], ["Si", 0.5, 0.1667, 0.48], ["Si", 0.6667, 0.5, 0.48], ["Si", 0.8333, 0.8333, 0.48], ["Si", 0.6667, 1.0, 0.48], ["Si", 0.8333, 0.3333, 0.48], ["Si", 0.0, 0.6667, 0.48], ["Si", 0.0, 0.1667, 0.48], ["C", 0.1667, 0.6667, 0.4665], ["C", 0.3333, 0.0, 0.4665], ["C", 0.1667, 0.1667, 0.4665], ["C", 0.3333, 0.5, 0.4665], ["C", 0.5, 0.8333, 0.4665], ["C", 0.5, 0.3333, 0.4665], ["C", 0.6667, 0.6667, 0.4665], ["C", 0.8333, 0.0, 0.4665], ["C", 0.6667, 0.1667, 0.4665], ["C", 0.8333, 0.5, 0.4665], ["C", 0.0, 0.8333, 0.4665], ["C", 0.0, 0.3333, 0.4665], ["Si", 0.1667, 0.6667, 0.426], ["Si", 0.3333, 0.0, 0.426], ["Si", 0.1667, 0.1667, 0.426], ["Si", 0.3333, 0.5, 0.426], ["Si", 0.5, 0.8333, 0.426], ["Si", 0.5, 0.3333, 0.426], ["Si", 0.6667, 0.6667, 0.426], ["Si", 0.8333, 0.0, 0.426], ["Si", 0.6667, 0.1667, 0.426], ["Si", 0.8333, 0.5, 0.426], ["Si", 0.0, 0.8333, 0.426], ["Si", 0.0, 0.3333, 0.426], ["C", 1.0, 0.5, 0.4126], ["C", 0.1667, 0.8333, 0.4126], ["C", 0.0, 0.0, 0.4126], ["C", 0.1667, 0.3333, 0.4126], ["C", 0.3333, 0.6667, 0.4126], ["C", 0.3333, 0.1667, 0.4126], ["C", 0.5, 0.5, 0.4126], ["C", 0.6667, 0.8333, 0.4126], ["C", 0.5, 1.0, 0.4126], ["C", 0.6667, 0.3333, 0.4126], ["C", 0.8333, 0.6667, 0.4126], ["C", 0.8333, 0.1667, 0.4126], ["Si", 1.0, 0.5, 0.372], ["Si", 0.1667, 0.8333, 0.372], ["Si", 0.0, 0.0, 0.372], ["Si", 0.1667, 0.3333, 0.372], ["Si", 0.3333, 0.6667, 0.372], ["Si", 0.3333, 0.1667, 0.372], ["Si", 0.5, 0.5, 0.372], ["Si", 0.6667, 0.8333, 0.372], ["Si", 0.5, 1.0, 0.372], ["Si", 0.6667, 0.3333, 0.372], ["Si", 0.8333, 0.6667, 0.372], ["Si", 0.8333, 0.1667, 0.372], ["C", 0.1667, 0.6667, 0.3584], ["C", 0.3333, 0.0, 0.3584], ["C", 0.1667, 0.1667, 0.3584], ["C", 0.3333, 0.5, 0.3584], ["C", 0.5, 0.8333, 0.3584], ["C", 0.5, 0.3333, 0.3584], ["C", 0.6667, 0.6667, 0.3584], ["C", 0.8333, 0.0, 0.3584], ["C", 0.6667, 0.1667, 0.3584], ["C", 0.8333, 0.5, 0.3584], ["C", 0.0, 0.8333, 0.3584], ["C", 0.0, 0.3333, 0.3584], ["H", 0.1667, 0.6667, 0.3355], ["H", 0.3333, 0.0, 0.3355], ["H", 0.1667, 0.1667, 0.3355], ["H", 0.3333, 0.5, 0.3355], ["H", 0.5, 0.8333, 0.3355], ["H", 0.5, 0.3333, 0.3355], ["H", 0.6667, 0.6667, 0.3355], ["H", 0.8333, 0.0, 0.3355], ["H", 0.6667, 0.1667, 0.3355], ["H", 0.8333, 0.5, 0.3355], ["H", 0.0, 0.8333, 0.3355], ["H", 0.0, 0.3333, 0.3355], ["Si", 0.9928, 0.4952, 0.9995], ["Si", 0.1653, 0.8347, 0.9996], ["Si", 0.9989, 0.9983, 0.9994], ["Si", 0.1661, 0.3353, 0.9982], ["Si", 0.3314, 0.6687, 0.9982], ["Si", 0.3298, 0.1656, 0.9974], ["Si", 0.4992, 0.5017, 0.9987], ["Si", 0.6655, 0.832, 0.0009], ["Si", 0.5025, 0.0025, 0.0003], ["Si", 0.6654, 0.3373, 0.0018], ["Si", 0.8336, 0.6647, 0.9989], ["Si", 0.8347, 0.1694, 0.9999], ["C", 0.1634, 0.665, 0.0125], ["C", 0.3341, 0.0014, 0.0133], ["C", 0.1653, 0.1673, 0.0127], ["C", 0.3325, 0.5021, 0.0127], ["C", 0.4985, 0.8336, 0.0136], ["C", 0.4951, 0.3329, 0.0133], ["C", 0.6668, 0.666, 0.0136], ["C", 0.833, 0.0007, 0.0134], ["C", 0.668, 0.1691, 0.0142], ["C", 0.8327, 0.501, 0.0149], ["C", 0.9986, 0.8329, 0.0137], ["C", 0.0009, 0.3339, 0.0137], ["Si", 0.1661, 0.6661, 0.0532], ["Si", 0.3334, 0.0007, 0.0535], ["Si", 0.1669, 0.167, 0.0531], ["Si", 0.333, 0.5003, 0.0532], ["Si", 0.4991, 0.8329, 0.0538], ["Si", 0.4983, 0.333, 0.0535], ["Si", 0.6667, 0.666, 0.0537], ["Si", 0.8337, 0.0006, 0.0538], ["Si", 0.6674, 0.1671, 0.0541], ["Si", 0.8337, 0.5007, 0.0543], ["Si", 0.9996, 0.8332, 0.0537], ["Si", 0.0001, 0.3333, 0.0537], ["C", 0.1667, 0.5, 0.0674], ["C", 0.3333, 0.8333, 0.0674], ["C", 0.1667, 1.0, 0.0674], ["C", 0.3333, 0.3333, 0.0674], ["C", 0.5, 0.6667, 0.0674], ["C", 0.5, 0.1667, 0.0674], ["C", 0.6667, 0.5, 0.0674], ["C", 0.8333, 0.8333, 0.0674], ["C", 0.6667, 1.0, 0.0674], ["C", 0.8333, 0.3333, 0.0674], ["C", 0.0, 0.6667, 0.0674], ["C", 0.0, 0.1667, 0.0674], ["Si", 0.1667, 0.5, 0.1081], ["Si", 0.3333, 0.8333, 0.1081], ["Si", 0.1667, 1.0, 0.1081], ["Si", 0.3333, 0.3333, 0.1081], ["Si", 0.5, 0.6667, 0.1081], ["Si", 0.5, 0.1667, 0.1081], ["Si", 0.6667, 0.5, 0.1081], ["Si", 0.8333, 0.8333, 0.1081], ["Si", 0.6667, 1.0, 0.1081], ["Si", 0.8333, 0.3333, 0.1081], ["Si", 0.0, 0.6667, 0.1081], ["Si", 0.0, 0.1667, 0.1081], ["C", 0.1667, 0.6667, 0.1216], ["C", 0.3333, 0.0, 0.1216], ["C", 0.1667, 0.1667, 0.1216], ["C", 0.3333, 0.5, 0.1216], ["C", 0.5, 0.8333, 0.1216], ["C", 0.5, 0.3333, 0.1216], ["C", 0.6667, 0.6667, 0.1216], ["C", 0.8333, 0.0, 0.1216], ["C", 0.6667, 0.1667, 0.1216], ["C", 0.8333, 0.5, 0.1216], ["C", 0.0, 0.8333, 0.1216], ["C", 0.0, 0.3333, 0.1216], ["Si", 0.1667, 0.6667, 0.1621], ["Si", 0.3333, 0.0, 0.1621], ["Si", 0.1667, 0.1667, 0.1621], ["Si", 0.3333, 0.5, 0.1621], ["Si", 0.5, 0.8333, 0.1621], ["Si", 0.5, 0.3333, 0.1621], ["Si", 0.6667, 0.6667, 0.1621], ["Si", 0.8333, 0.0, 0.1621], ["Si", 0.6667, 0.1667, 0.1621], ["Si", 0.8333, 0.5, 0.1621], ["Si", 0.0, 0.8333, 0.1621], ["Si", 0.0, 0.3333, 0.1621], ["C", 1.0, 0.5, 0.1755], ["C", 0.1667, 0.8333, 0.1755], ["C", 0.0, 0.0, 0.1755], ["C", 0.1667, 0.3333, 0.1755], ["C", 0.3333, 0.6667, 0.1755], ["C", 0.3333, 0.1667, 0.1755], ["C", 0.5, 0.5, 0.1755], ["C", 0.6667, 0.8333, 0.1755], ["C", 0.5, 1.0, 0.1755], ["C", 0.6667, 0.3333, 0.1755], ["C", 0.8333, 0.6667, 0.1755], ["C", 0.8333, 0.1667, 0.1755], ["Si", 1.0, 0.5, 0.2161], ["Si", 0.1667, 0.8333, 0.2161], ["Si", 0.0, 0.0, 0.2161], ["Si", 0.1667, 0.3333, 0.2161], ["Si", 0.3333, 0.6667, 0.2161], ["Si", 0.3333, 0.1667, 0.2161], ["Si", 0.5, 0.5, 0.2161], ["Si", 0.6667, 0.8333, 0.2161], ["Si", 0.5, 1.0, 0.2161], ["Si", 0.6667, 0.3333, 0.2161], ["Si", 0.8333, 0.6667, 0.2161], ["Si", 0.8333, 0.1667, 0.2161], ["C", 0.1667, 0.6667, 0.2297], ["C", 0.3333, 0.0, 0.2297], ["C", 0.1667, 0.1667, 0.2297], ["C", 0.3333, 0.5, 0.2297], ["C", 0.5, 0.8333, 0.2297], ["C", 0.5, 0.3333, 0.2297], ["C", 0.6667, 0.6667, 0.2297], ["C", 0.8333, 0.0, 0.2297], ["C", 0.6667, 0.1667, 0.2297], ["C", 0.8333, 0.5, 0.2297], ["C", 0.0, 0.8333, 0.2297], ["C", 0.0, 0.3333, 0.2297], ["H", 0.1667, 0.6667, 0.2526], ["H", 0.3333, 0.0, 0.2526], ["H", 0.1667, 0.1667, 0.2526], ["H", 0.3333, 0.5, 0.2526], ["H", 0.5, 0.8333, 0.2526], ["H", 0.5, 0.3333, 0.2526], ["H", 0.6667, 0.6667, 0.2526], ["H", 0.8333, 0.0, 0.2526], ["H", 0.6667, 0.1667, 0.2526], ["H", 0.8333, 0.5, 0.2526], ["H", 0.0, 0.8333, 0.2526], ["H", 0.0, 0.3333, 0.2526], ["N", 0.1565, 0.841, 0.6279], ["O", 0.3646, 0.8711, 0.6848], ["N", 0.8218, 0.6565, 0.7981], ["O", 0.7256, 0.2829, 0.9218], ["N", 0.5054, 0.1772, 0.6785], ["Ti", 0.5835, 0.5387, 0.8807], ["Ti", 0.1631, 0.3376, 0.7069], ["In", 0.5046, 0.1754, 0.9395], ["O", 0.9595, 0.3594, 0.729], ["O", 0.8681, 0.5984, 0.7365], ["O", 0.7975, 0.7823, 0.8944], ["N", 0.9829, 0.5785, 0.9133], ["In", 0.6537, 0.902, 0.7531], ["In", 0.2749, 0.2063, 0.8792], ["N", 0.8883, 0.0371, 0.8416], ["O", 0.1602, 0.3426, 0.9636], ["O", 0.0348, 0.898, 0.7351], ["In", 0.4548, 0.4556, 0.8238], ["O", 0.992, 0.7422, 0.8471], ["O", 0.2751, 0.4934, 0.7343], ["O", 0.6185, 0.1597, 0.7373], ["O", 0.1457, 0.5516, 0.6864], ["In", 0.3482, 0.6844, 0.7075], ["O", 0.5231, 0.0147, 0.9657], ["Ti", 0.1846, 0.0493, 0.7145], ["O", 0.9786, 0.1867, 0.688], ["N", 0.303, 0.3534, 0.6838], ["N", 0.319, 0.155, 0.9608], ["O", 0.9651, 0.4733, 0.9652], ["O", 0.1398, 0.4771, 0.8527], ["In", 0.9364, 0.5059, 0.7034], ["In", 0.6605, 0.5603, 0.7646], ["In", 0.7851, 0.4559, 0.8211], ["N", 0.4332, 0.5484, 0.7854], ["In", 0.6956, 0.0519, 0.8266], ["O", 0.8454, 0.691, 0.6226], ["N", 0.3276, 0.7889, 0.8579], ["In", 0.1339, 0.6562, 0.6487], ["Ti", 0.3982, 0.9742, 0.8739], ["O", 0.9374, 0.657, 0.675], ["In", 0.3303, 0.0303, 0.6487], ["O", 0.4392, 0.1678, 0.8971], ["In", 0.3479, 0.4931, 0.6478], ["O", 0.9988, 0.9918, 0.9647], ["In", 0.8991, 0.8511, 0.8245], ["N", 0.151, 0.6644, 0.7888], ["In", 0.8466, 0.7502, 0.7097], ["O", 0.2182, 0.5627, 0.9095], ["O", 0.6853, 0.5084, 0.9117], ["Ti", 0.1459, 0.0198, 0.9385], ["In", 0.0223, 0.0728, 0.7642], ["O", 0.4381, 0.819, 0.7424], ["In", 0.0239, 0.7499, 0.7718], ["O", 0.871, 0.4317, 0.8634], ["In", 0.5537, 0.88, 0.9345], ["Ti", 0.2762, 0.0971, 0.811], ["O", 0.9846, 0.4977, 0.6233], ["In", 0.1997, 0.7314, 0.9319], ["O", 0.115, 0.3009, 0.7832], ["O", 0.6641, 0.3428, 0.9675], ["O", 0.6937, 0.7381, 0.7394], ["O", 0.8205, 0.1727, 0.6249], ["In", 0.9005, 0.2937, 0.7699], ["Ti", 0.3044, 0.383, 0.7631], ["O", 0.6556, 0.0216, 0.691], ["O", 0.1646, 0.844, 0.9653], ["In", 0.1456, 0.6842, 0.8332], ["In", 0.0077, 0.178, 0.6442], ["N", 0.5887, 0.0712, 0.8618], ["In", 0.874, 0.212, 0.9434], ["O", 0.6695, 0.8359, 0.6233], ["O", 0.4141, 0.0682, 0.7913], ["N", 0.6057, 0.4234, 0.8502], ["O", 0.5215, 0.5172, 0.6229], ["O", 0.9742, 0.2845, 0.903], ["In", 0.7005, 0.5289, 0.6501], ["N", 0.8303, 0.6458, 0.9629], ["O", 0.4754, 0.673, 0.6757], ["Ti", 0.6731, 0.2085, 0.6487], ["O", 0.3336, 0.1874, 0.6231], ["In", 0.0491, 0.2748, 0.8287], ["O", 0.3478, 0.0657, 0.7303], ["N", 0.3893, 0.4278, 0.8928], ["N", 0.0859, 0.9705, 0.7955], ["O", 0.6653, 0.8311, 0.9664], ["Ti", 0.8205, 0.1695, 0.7078], ["In", 0.9616, 0.7358, 0.8903], ["Ti", 0.8203, 0.49, 0.9395], ["O", 0.5194, 0.686, 0.9152], ["O", 0.543, 0.6455, 0.8514], ["N", 0.9978, 0.9993, 0.6242], ["O", 0.3339, 0.6788, 0.6251], ["In", 0.8928, 0.0218, 0.8881], ["O", 0.3331, 0.6791, 0.9632], ["In", 0.3704, 0.7193, 0.7841], ["O", 0.147, 0.9904, 0.6771], ["Ti", 0.0229, 0.4531, 0.8879], ["Ti", 0.5014, 0.2082, 0.763], ["N", 0.1657, 0.3582, 0.6246], ["Ti", 0.4877, 0.0462, 0.7059], ["In", 0.6967, 0.6924, 0.9375], ["O", 0.3563, 0.26, 0.7847], ["O", 0.5869, 0.8858, 0.7961], ["N", 0.8472, 0.0895, 0.7468], ["In", 0.3688, 0.6315, 0.8751], ["O", 0.4988, 0.5123, 0.964], ["N", 0.6736, 0.3433, 0.6257], ["In", 0.3275, 0.4754, 0.9346], ["O", 0.8036, 0.3059, 0.6818], ["O", 0.1494, 0.8853, 0.9113], ["In", 0.5353, 0.8576, 0.6514], ["O", 0.4958, 0.382, 0.7395], ["Ti", 0.9797, 0.8585, 0.6487], ["In", 0.5101, 0.3788, 0.6938], ["O", 0.248, 0.2634, 0.8353], ["N", 0.178, 0.2062, 0.7324], ["O", 0.6519, 0.3554, 0.7819], ["N", 0.1003, 0.103, 0.9077], ["N", 0.8513, 0.2828, 0.8126], ["O", 0.8475, 0.8554, 0.6741], ["N", 0.518, 0.0237, 0.6282], ["In", 0.6574, 0.2813, 0.8781], ["O", 0.4022, 0.9058, 0.9133], ["O", 0.2907, 0.0447, 0.8484], ["O", 0.76, 0.0186, 0.9202]]}, "structure_after_r2scan": {"lattice_angstrom": [[9.228, 5.328, 0.0], [-9.228, 5.328, 0.0], [0.0, 0.0, 46.599]], "sites_fractional": [["Si", 0.0009, 0.4999, 0.5892], ["Si", 0.1652, 0.8335, 0.5904], ["Si", 0.0002, 1.0, 0.5883], ["Si", 0.167, 0.3365, 0.5883], ["Si", 0.3334, 0.6685, 0.5893], ["Si", 0.3344, 0.1732, 0.5888], ["Si", 0.5043, 0.5033, 0.5882], ["Si", 0.6682, 0.8349, 0.5895], ["Si", 0.5033, 0.0028, 0.5908], ["Si", 0.6675, 0.3355, 0.5892], ["Si", 0.8357, 0.6702, 0.5878], ["Si", 0.8299, 0.167, 0.5888], ["C", 0.1666, 0.6673, 0.5754], ["C", 0.3331, 0.0008, 0.5762], ["C", 0.165, 0.1669, 0.5742], ["C", 0.3348, 0.5021, 0.5752], ["C", 0.4992, 0.8342, 0.5756], ["C", 0.5014, 0.3356, 0.5745], ["C", 0.6684, 0.6687, 0.5744], ["C", 0.8327, 0.0015, 0.575], ["C", 0.6651, 0.1675, 0.575], ["C", 0.8334, 0.5011, 0.575], ["C", 0.0012, 0.834, 0.5744], ["C", 0.9959, 0.3317, 0.5744], ["Si", 0.1669, 0.6674, 0.5347], ["Si", 0.3337, 0.0002, 0.5351], ["Si", 0.1664, 0.1672, 0.5341], ["Si", 0.334, 0.5008, 0.5345], ["Si", 0.5, 0.834, 0.5348], ["Si", 0.5008, 0.3339, 0.5343], ["Si", 0.6673, 0.6674, 0.5342], ["Si", 0.8334, 0.0005, 0.5345], ["Si", 0.6664, 0.1668, 0.5345], ["Si", 0.8336, 0.5003, 0.5345], ["Si", 0.0007, 0.8337, 0.5342], ["Si", 0.9996, 0.3329, 0.5342], ["C", 0.1667, 0.5, 0.5207], ["C", 0.3333, 0.8333, 0.5207], ["C", 0.1667, 1.0, 0.5207], ["C", 0.3333, 0.3333, 0.5207], ["C", 0.5, 0.6667, 0.5207], ["C", 0.5, 0.1667, 0.5207], ["C", 0.6667, 0.5, 0.5207], ["C", 0.8333, 0.8333, 0.5207], ["C", 0.6667, 1.0, 0.5207], ["C", 0.8333, 0.3333, 0.5207], ["C", 0.0, 0.6667, 0.5207], ["C", 0.0, 0.1667, 0.5207], ["Si", 0.1667, 0.5, 0.48], ["Si", 0.3333, 0.8333, 0.48], ["Si", 0.1667, 1.0, 0.48], ["Si", 0.3333, 0.3333, 0.48], ["Si", 0.5, 0.6667, 0.48], ["Si", 0.5, 0.1667, 0.48], ["Si", 0.6667, 0.5, 0.48], ["Si", 0.8333, 0.8333, 0.48], ["Si", 0.6667, 1.0, 0.48], ["Si", 0.8333, 0.3333, 0.48], ["Si", 0.0, 0.6667, 0.48], ["Si", 0.0, 0.1667, 0.48], ["C", 0.1667, 0.6667, 0.4665], ["C", 0.3333, 0.0, 0.4665], ["C", 0.1667, 0.1667, 0.4665], ["C", 0.3333, 0.5, 0.4665], ["C", 0.5, 0.8333, 0.4665], ["C", 0.5, 0.3333, 0.4665], ["C", 0.6667, 0.6667, 0.4665], ["C", 0.8333, 0.0, 0.4665], ["C", 0.6667, 0.1667, 0.4665], ["C", 0.8333, 0.5, 0.4665], ["C", 0.0, 0.8333, 0.4665], ["C", 0.0, 0.3333, 0.4665], ["Si", 0.1667, 0.6667, 0.426], ["Si", 0.3333, 0.0, 0.426], ["Si", 0.1667, 0.1667, 0.426], ["Si", 0.3333, 0.5, 0.426], ["Si", 0.5, 0.8333, 0.426], ["Si", 0.5, 0.3333, 0.426], ["Si", 0.6667, 0.6667, 0.426], ["Si", 0.8333, 0.0, 0.426], ["Si", 0.6667, 0.1667, 0.426], ["Si", 0.8333, 0.5, 0.426], ["Si", 0.0, 0.8333, 0.426], ["Si", 0.0, 0.3333, 0.426], ["C", 1.0, 0.5, 0.4126], ["C", 0.1667, 0.8333, 0.4126], ["C", 0.0, 0.0, 0.4126], ["C", 0.1667, 0.3333, 0.4126], ["C", 0.3333, 0.6667, 0.4126], ["C", 0.3333, 0.1667, 0.4126], ["C", 0.5, 0.5, 0.4126], ["C", 0.6667, 0.8333, 0.4126], ["C", 0.5, 1.0, 0.4126], ["C", 0.6667, 0.3333, 0.4126], ["C", 0.8333, 0.6667, 0.4126], ["C", 0.8333, 0.1667, 0.4126], ["Si", 1.0, 0.5, 0.372], ["Si", 0.1667, 0.8333, 0.372], ["Si", 0.0, 0.0, 0.372], ["Si", 0.1667, 0.3333, 0.372], ["Si", 0.3333, 0.6667, 0.372], ["Si", 0.3333, 0.1667, 0.372], ["Si", 0.5, 0.5, 0.372], ["Si", 0.6667, 0.8333, 0.372], ["Si", 0.5, 1.0, 0.372], ["Si", 0.6667, 0.3333, 0.372], ["Si", 0.8333, 0.6667, 0.372], ["Si", 0.8333, 0.1667, 0.372], ["C", 0.1667, 0.6667, 0.3584], ["C", 0.3333, 0.0, 0.3584], ["C", 0.1667, 0.1667, 0.3584], ["C", 0.3333, 0.5, 0.3584], ["C", 0.5, 0.8333, 0.3584], ["C", 0.5, 0.3333, 0.3584], ["C", 0.6667, 0.6667, 0.3584], ["C", 0.8333, 0.0, 0.3584], ["C", 0.6667, 0.1667, 0.3584], ["C", 0.8333, 0.5, 0.3584], ["C", 0.0, 0.8333, 0.3584], ["C", 0.0, 0.3333, 0.3584], ["H", 0.1667, 0.6667, 0.3355], ["H", 0.3333, 0.0, 0.3355], ["H", 0.1667, 0.1667, 0.3355], ["H", 0.3333, 0.5, 0.3355], ["H", 0.5, 0.8333, 0.3355], ["H", 0.5, 0.3333, 0.3355], ["H", 0.6667, 0.6667, 0.3355], ["H", 0.8333, 0.0, 0.3355], ["H", 0.6667, 0.1667, 0.3355], ["H", 0.8333, 0.5, 0.3355], ["H", 0.0, 0.8333, 0.3355], ["H", 0.0, 0.3333, 0.3355], ["Si", 0.9958, 0.4947, 0.0003], ["Si", 0.1656, 0.831, 0.999], ["Si", 0.9979, 0.9968, 0.0007], ["Si", 0.1659, 0.3323, 0.9987], ["Si", 0.3327, 0.6658, 0.9992], ["Si", 0.3292, 0.163, 0.9984], ["Si", 0.4993, 0.4984, 0.9993], ["Si", 0.6652, 0.8286, 0.0003], ["Si", 0.501, 0.9981, 0.9992], ["Si", 0.6649, 0.3328, 0.0019], ["Si", 0.8337, 0.6609, 0.9984], ["Si", 0.8337, 0.1655, 0.9994], ["C", 0.1648, 0.6641, 0.0125], ["C", 0.3331, 0.9974, 0.0125], ["C", 0.1649, 0.1649, 0.0131], ["C", 0.3326, 0.4993, 0.0127], ["C", 0.4991, 0.8315, 0.0131], ["C", 0.4955, 0.3299, 0.0132], ["C", 0.6674, 0.6634, 0.0131], ["C", 0.8315, 0.9972, 0.0132], ["C", 0.6655, 0.1645, 0.0134], ["C", 0.8324, 0.4974, 0.0145], ["C", 0.9992, 0.83, 0.013], ["C", 0.9999, 0.3311, 0.0134], ["Si", 0.1664, 0.6664, 0.0535], ["Si", 0.3334, 0.9998, 0.0534], ["Si", 0.1669, 0.1668, 0.0536], ["Si", 0.3333, 0.5001, 0.0534], ["Si", 0.4997, 0.8331, 0.0537], ["Si", 0.4985, 0.3325, 0.0537], ["Si", 0.6672, 0.666, 0.0536], ["Si", 0.8332, 1.0, 0.0538], ["Si", 0.6668, 0.1661, 0.0539], ["Si", 0.8335, 0.5002, 0.0543], ["Si", 0.9998, 0.8324, 0.0536], ["Si", 0.9999, 0.3327, 0.0538], ["C", 0.1667, 0.5, 0.0674], ["C", 0.3333, 0.8333, 0.0674], ["C", 0.1667, 1.0, 0.0674], ["C", 0.3333, 0.3333, 0.0674], ["C", 0.5, 0.6667, 0.0674], ["C", 0.5, 0.1667, 0.0674], ["C", 0.6667, 0.5, 0.0674], ["C", 0.8333, 0.8333, 0.0674], ["C", 0.6667, 1.0, 0.0674], ["C", 0.8333, 0.3333, 0.0674], ["C", 0.0, 0.6667, 0.0674], ["C", 0.0, 0.1667, 0.0674], ["Si", 0.1667, 0.5, 0.1081], ["Si", 0.3333, 0.8333, 0.1081], ["Si", 0.1667, 1.0, 0.1081], ["Si", 0.3333, 0.3333, 0.1081], ["Si", 0.5, 0.6667, 0.1081], ["Si", 0.5, 0.1667, 0.1081], ["Si", 0.6667, 0.5, 0.1081], ["Si", 0.8333, 0.8333, 0.1081], ["Si", 0.6667, 1.0, 0.1081], ["Si", 0.8333, 0.3333, 0.1081], ["Si", 0.0, 0.6667, 0.1081], ["Si", 0.0, 0.1667, 0.1081], ["C", 0.1667, 0.6667, 0.1216], ["C", 0.3333, 0.0, 0.1216], ["C", 0.1667, 0.1667, 0.1216], ["C", 0.3333, 0.5, 0.1216], ["C", 0.5, 0.8333, 0.1216], ["C", 0.5, 0.3333, 0.1216], ["C", 0.6667, 0.6667, 0.1216], ["C", 0.8333, 0.0, 0.1216], ["C", 0.6667, 0.1667, 0.1216], ["C", 0.8333, 0.5, 0.1216], ["C", 0.0, 0.8333, 0.1216], ["C", 0.0, 0.3333, 0.1216], ["Si", 0.1667, 0.6667, 0.1621], ["Si", 0.3333, 0.0, 0.1621], ["Si", 0.1667, 0.1667, 0.1621], ["Si", 0.3333, 0.5, 0.1621], ["Si", 0.5, 0.8333, 0.1621], ["Si", 0.5, 0.3333, 0.1621], ["Si", 0.6667, 0.6667, 0.1621], ["Si", 0.8333, 0.0, 0.1621], ["Si", 0.6667, 0.1667, 0.1621], ["Si", 0.8333, 0.5, 0.1621], ["Si", 0.0, 0.8333, 0.1621], ["Si", 0.0, 0.3333, 0.1621], ["C", 1.0, 0.5, 0.1755], ["C", 0.1667, 0.8333, 0.1755], ["C", 0.0, 0.0, 0.1755], ["C", 0.1667, 0.3333, 0.1755], ["C", 0.3333, 0.6667, 0.1755], ["C", 0.3333, 0.1667, 0.1755], ["C", 0.5, 0.5, 0.1755], ["C", 0.6667, 0.8333, 0.1755], ["C", 0.5, 1.0, 0.1755], ["C", 0.6667, 0.3333, 0.1755], ["C", 0.8333, 0.6667, 0.1755], ["C", 0.8333, 0.1667, 0.1755], ["Si", 1.0, 0.5, 0.2161], ["Si", 0.1667, 0.8333, 0.2161], ["Si", 0.0, 0.0, 0.2161], ["Si", 0.1667, 0.3333, 0.2161], ["Si", 0.3333, 0.6667, 0.2161], ["Si", 0.3333, 0.1667, 0.2161], ["Si", 0.5, 0.5, 0.2161], ["Si", 0.6667, 0.8333, 0.2161], ["Si", 0.5, 1.0, 0.2161], ["Si", 0.6667, 0.3333, 0.2161], ["Si", 0.8333, 0.6667, 0.2161], ["Si", 0.8333, 0.1667, 0.2161], ["C", 0.1667, 0.6667, 0.2297], ["C", 0.3333, 0.0, 0.2297], ["C", 0.1667, 0.1667, 0.2297], ["C", 0.3333, 0.5, 0.2297], ["C", 0.5, 0.8333, 0.2297], ["C", 0.5, 0.3333, 0.2297], ["C", 0.6667, 0.6667, 0.2297], ["C", 0.8333, 0.0, 0.2297], ["C", 0.6667, 0.1667, 0.2297], ["C", 0.8333, 0.5, 0.2297], ["C", 0.0, 0.8333, 0.2297], ["C", 0.0, 0.3333, 0.2297], ["H", 0.1667, 0.6667, 0.2526], ["H", 0.3333, 0.0, 0.2526], ["H", 0.1667, 0.1667, 0.2526], ["H", 0.3333, 0.5, 0.2526], ["H", 0.5, 0.8333, 0.2526], ["H", 0.5, 0.3333, 0.2526], ["H", 0.6667, 0.6667, 0.2526], ["H", 0.8333, 0.0, 0.2526], ["H", 0.6667, 0.1667, 0.2526], ["H", 0.8333, 0.5, 0.2526], ["H", 0.0, 0.8333, 0.2526], ["H", 0.0, 0.3333, 0.2526], ["N", 0.1546, 0.8318, 0.6276], ["O", 0.3529, 0.8385, 0.6848], ["N", 0.8141, 0.6114, 0.799], ["O", 0.722, 0.2624, 0.9212], ["N", 0.4962, 0.1538, 0.6781], ["Ti", 0.5608, 0.4807, 0.8828], ["Ti", 0.1485, 0.2935, 0.7075], ["In", 0.5031, 0.1729, 0.9395], ["O", 0.957, 0.327, 0.7285], ["O", 0.8605, 0.5561, 0.7362], ["O", 0.7855, 0.7589, 0.8941], ["N", 0.9825, 0.5484, 0.9115], ["In", 0.6425, 0.8557, 0.7528], ["In", 0.2796, 0.1492, 0.8783], ["N", 0.8847, 0.9965, 0.841], ["O", 0.1608, 0.3328, 0.9641], ["O", 0.0289, 0.8525, 0.7348], ["In", 0.4392, 0.4029, 0.8252], ["O", 0.9921, 0.7093, 0.8485], ["O", 0.2655, 0.4486, 0.7346], ["O", 0.6178, 0.1288, 0.7351], ["O", 0.1441, 0.5269, 0.6858], ["In", 0.3391, 0.65, 0.7098], ["O", 0.5126, 0.0022, 0.9635], ["Ti", 0.1758, 0.0062, 0.7153], ["O", 0.9618, 0.1568, 0.6892], ["N", 0.2874, 0.3216, 0.6824], ["N", 0.3147, 0.1464, 0.9609], ["O", 0.9826, 0.4879, 0.9652], ["O", 0.1271, 0.4297, 0.854], ["In", 0.9327, 0.4728, 0.7023], ["In", 0.6493, 0.5209, 0.7663], ["In", 0.7678, 0.4044, 0.8215], ["N", 0.428, 0.503, 0.7869], ["In", 0.6999, 0.0164, 0.8235], ["O", 0.8418, 0.6778, 0.6231], ["N", 0.3335, 0.7451, 0.8433], ["In", 0.1389, 0.6547, 0.651], ["Ti", 0.3936, 0.9175, 0.8671], ["O", 0.9424, 0.6358, 0.6751], ["In", 0.326, 0.0225, 0.6477], ["O", 0.4306, 0.094, 0.8979], ["In", 0.3379, 0.4758, 0.649], ["O", 0.9982, 0.9903, 0.9653], ["In", 0.8965, 0.8102, 0.8242], ["N", 0.1226, 0.589, 0.7876], ["In", 0.8395, 0.7109, 0.71], ["O", 0.2027, 0.4998, 0.909], ["O", 0.6977, 0.4971, 0.9117], ["Ti", 0.1428, 0.9943, 0.9443], ["In", 0.012, 0.0342, 0.7644], ["O", 0.4223, 0.768, 0.7465], ["In", 0.0114, 0.6983, 0.7716], ["O", 0.8645, 0.3862, 0.864], ["In", 0.5167, 0.8392, 0.9348], ["Ti", 0.2677, 0.0462, 0.8088], ["O", 0.0014, 0.4913, 0.6235], ["In", 0.1711, 0.6601, 0.9358], ["O", 0.1126, 0.2587, 0.7837], ["O", 0.6666, 0.3365, 0.967], ["O", 0.6814, 0.6913, 0.7388], ["O", 0.817, 0.165, 0.6245], ["In", 0.9396, 0.3032, 0.7715], ["Ti", 0.3078, 0.348, 0.7624], ["O", 0.645, 0.9908, 0.6907], ["O", 0.1634, 0.8339, 0.963], ["In", 0.1114, 0.6142, 0.8331], ["In", 0.992, 0.1593, 0.6459], ["N", 0.5847, 0.0257, 0.8582], ["In", 0.8319, 0.1596, 0.9428], ["O", 0.6683, 0.8326, 0.6237], ["O", 0.4058, 0.016, 0.7898], ["N", 0.593, 0.3716, 0.8516], ["O", 0.5138, 0.5084, 0.6232], ["O", 0.9582, 0.2208, 0.9019], ["In", 0.6899, 0.5175, 0.6511], ["N", 0.8328, 0.6395, 0.9616], ["O", 0.4687, 0.6515, 0.6764], ["Ti", 0.6709, 0.1965, 0.6487], ["O", 0.3304, 0.1841, 0.623], ["In", 0.0437, 0.2278, 0.8293], ["O", 0.3449, 0.0296, 0.7304], ["N", 0.3912, 0.3493, 0.8992], ["N", 0.0778, 0.923, 0.794], ["O", 0.661, 0.8237, 0.9654], ["Ti", 0.7997, 0.1321, 0.7125], ["In", 0.9269, 0.6828, 0.8901], ["Ti", 0.8205, 0.4787, 0.941], ["O", 0.4999, 0.6422, 0.915], ["O", 0.5004, 0.5736, 0.8552], ["N", 0.995, 0.9889, 0.6248], ["O", 0.3313, 0.6667, 0.6252], ["In", 0.8701, 0.9845, 0.8876], ["O", 0.3347, 0.6761, 0.9635], ["In", 0.3659, 0.6856, 0.792], ["O", 0.141, 0.9668, 0.6771], ["Ti", 0.0107, 0.399, 0.8884], ["Ti", 0.4919, 0.1642, 0.763], ["N", 0.1562, 0.3378, 0.6245], ["Ti", 0.4809, 0.0182, 0.7043], ["In", 0.6892, 0.6791, 0.9375], ["O", 0.3423, 0.2053, 0.7838], ["O", 0.5931, 0.8398, 0.7964], ["N", 0.8364, 0.0477, 0.7463], ["In", 0.3606, 0.6224, 0.8772], ["O", 0.5013, 0.5015, 0.9643], ["N", 0.6724, 0.3349, 0.6262], ["In", 0.3256, 0.4276, 0.9346], ["O", 0.7932, 0.2776, 0.6815], ["O", 0.1006, 0.8869, 0.9081], ["In", 0.5268, 0.8391, 0.6525], ["O", 0.4817, 0.3447, 0.7402], ["Ti", 0.9758, 0.8441, 0.6491], ["In", 0.4953, 0.3497, 0.6944], ["O", 0.2383, 0.2108, 0.8361], ["N", 0.1672, 0.1616, 0.7319], ["O", 0.6363, 0.3123, 0.7823], ["N", 0.0904, 0.0201, 0.9043], ["N", 0.8499, 0.2467, 0.8118], ["O", 0.8405, 0.8238, 0.6748], ["N", 0.5139, 0.0107, 0.6282], ["In", 0.6484, 0.2277, 0.8778], ["O", 0.3533, 0.8044, 0.9046], ["O", 0.2905, 0.9986, 0.847], ["O", 0.7178, 0.9777, 0.9165]]}, "definitions": "The barrier for holes is the channel's valence edge less the insulator's, and that for electrons is the insulator's conduction edge less the channel's. By our own rule, the glass's valence edge passes over one filled level for every 20 anions, which in oxides usually puts it 0.2 to 0.7 eV under the highest, and with nitrogen can put it further. Its conduction edge passes over up to as many empty levels that are spread over fewer than ten atoms.", "notes_on_the_results": {"known_limit": "Against 12 measured cases on GaN and SiC, ten of this method's conduction edges were within about 0.8 eV, as often high as low. MgO's was about 3 eV too low, and that of an oxide of Al and Ti 1.5 eV too high. So a change in the barrier for electrons between insulators was no better than predicting none. "}, "run_times": ["r²SCAN and HSE06 on the channel's crystal (8 atoms): 8 s on 16 vCPUs (Intel Xeon).", "melt, quench and vibrations of the glass with PET-MAD, 6 runs (112 atoms): 2,014 to 2,406 s each on 4 vCPUs (AMD EPYC).", "r²SCAN relaxation of the glass in the DFT code, 6 runs (112 atoms): 240 to 973 s each on 16 vCPUs (AMD EPYC, Intel Xeon).", "levels of the glass in the DFT code, once with HSE06 and twice with dielectric-dependent PBE0, 6 runs (112 atoms): 362 to 804 s each on 16 vCPUs (AMD EPYC, Intel Xeon).", "melt and quench of the insulator on the channel with PET-MAD, 10 runs (293 atoms): 785 to 4,073 s each on 16 vCPUs (AMD EPYC, Intel Xeon).", "r²SCAN relaxation of the stack in the DFT code, 10 runs (389 atoms): 314 to 1,133 s each on 16 vCPUs (AMD EPYC, Intel Xeon)."]}